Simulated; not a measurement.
{"defect": "a dangling bond on Si, backed by two O and one Si", "passivant": "P in place of the Si", "place": "0.9 Å into the amorphous SiO₂ from interface 1, Si(001) under SiO₂", "stack": "SiO₂ on Si(001) (model 2)", "series": ["one dangling bond's passivants (at H134, a dangling bond on Si, backed by two O and one Si) in a stack of SiO₂ on Si(001) (model 2), by the passivant", "P in place of the Si on the dangling bonds in a stack of SiO₂ on Si(001) (model 2)"], "model": "The clean cell has 257 atoms and is 12.2 × 12.2 Å in the plane. It repeats 18 Å of Si and 12 Å of amorphous SiO₂, with no vacuum. In the plane the Si has r²SCAN's lattice constant (a = 5.444 Å). The film is one small, fully bonded network of about 2.2 g/cm³, which stands in for the glass. The channel's atoms with one, two and three bonds to O number 5, 4 and 3 at interface 1, and 3, 4 and 5 at interface 2. The cell is one of 48 networks that were annealed by switching bonds under a model of springs, with six H atoms on chosen sorts of site. The learned potential PET-MAD relaxed the lowest, and r²SCAN chose among eight for a low energy, a clean gap, a small field in the channel and a usual density. The cell was aged until 47 anneals and pushes with PET-MAD proposed nothing that r²SCAN put 0.01 eV lower. r²SCAN then relaxed its atoms and its period. A real interface has many local structures, and this is only one.", "method": "Plane-wave PAW DFT in our DFT code, with waves that fade out about a cutoff of 510 eV and end at 561, the one k-point (¼, ¼, ¼) and 0.01 eV of Gaussian smearing. The meta-GGA r²SCAN and the screened hybrid HSE06 each relaxed all the atoms, at a fixed lattice. The learned potential PET-MAD, which knows no charge, relaxed 11 starts of the bare defect and 15 with the passivant, and proposed their forms. Rough neutral single points, and then the relaxed states' orbitals, suggested which charges could be stable with the Fermi level between about -1.6 and 2.7 eV on HSE06's scale below. No charge past ±4 was tried, nor past ±2 in a cell that differs from the clean one only by an O atom or an added H. r²SCAN relaxed the likeliest forms, and any that were built by rule, with the charge +1, 0 or −1 when bare and +2, +1, 0, −1 or −2 with the passivant. HSE06 relaxed the lowest of them, and further starts. Each charge's lowest state was then solved again with a free spin and a search for lower electronic states. A charge counts only if it stays at the defect, and its periodic images are removed by this study's own solution of Komsa and Pasquarello's model for layered dielectrics. The single points are only of the charges that HSE06 holds. So small a cell can't show a shallow level. A layer's band edges are calculated apart, in the same functional on a k-mesh, and lined up by the potential at its inner atoms. They are the bulk material's, and lack a thin layer's confinement, though a monolayer's are those of the lone sheet. A crystal's have r²SCAN's shift from spin–orbit coupling, which nothing else has, and a glass's lie in the tails of its bands. No energy has vibrations or temperature.", "known_errors": "Against 10 measured activation energies of H₂'s reaction with dangling bonds and of the H's loss, with zero-point terms, HSE06 was 0.35 eV off on average (16% of their size). That missed our marks, but beat predicting no change between like cases. The others' mean misses were: HISS 0.36 eV (17%), r²SCAN 0.39 eV (18%). At the Si and Ge of a channel, its barriers counted from H₂ in the gas were on average 0.33 eV too low (21%), and its energies to free an H atom 0.48 eV too high (18%). Some of the measured barriers count from H₂ dissolved in the oxide, which could move that first error by 0.1 eV (6%) either way. Those are all in Si, SiGe, SiC or SiO₂, and no other material's, passivant's or step's energy was checked. r²SCAN's anharmonic X–H stretches were on average 2.6% from 12 measured ones, some of them on free surfaces. That failed our check, as it did no better between like cases than predicting no change. Against 10 measured levels of dangling bonds at Si and SiC under SiO₂, HSE06 was 0.58 eV off on average (28% of the gap). That failed our check, as it did no better between like cases than predicting no change. On Si its +1/0 levels were on average 0.31 eV too low (28%), and its 0/−1 levels 0.13 eV too high (12%). On SiC those of a C adatom over a second-layer C, which may not be the measured centre, were 2.01 eV too high (62%). Against 46 measured levels of main-group defects in bulk crystals, placed in the middle of such stacks' channels, HSE06 gave a value for 43, and was 0.13 eV off on average (7% of the gap). That missed our marks, but beat predicting no change between like cases. Against 24 measured levels of transition metals placed likewise, HSE06 was 0.18 eV off on average (13% of the gap). That passed our check. Against 9 measured levels in insulators, which are less surely assigned, HSE06 gave a value for 7, and was 0.54 eV off on average (8% of the insulator's calculated gap), mostly too low. That missed our marks, but beat predicting no change between like cases. Against 36 measured valence offsets at insulators, HSE06 was 0.73 eV off on average (36% of their size), mostly too low. That missed our marks, but beat predicting no change between like cases. HSE06's isotropic hyperfine couplings were a median of 22% from 9 measured ones. That missed our marks, but beat predicting no change between like cases. This stack's HSE06 barrier for holes from Si into amorphous SiO₂, as a mean over its interfaces, is 0.73 eV (16%) under the median of 4 laboratories' measurements. This stack's HSE06 barrier for electrons from the valence edge of Si into amorphous SiO₂, as a mean over its interfaces, is 0.51 eV (12%) under the median of 2 laboratories' measurements. A 4×4 k-mesh moved r²SCAN's formation energies of seven defects by up to 0.03 eV (about 1%) in a stack on Si that is 12 Å wide, and a Si vacancy's by 0.18 eV (about 5%) in one of 11 Å. The search for forms had one round unless the method says two, and it can miss a lower one, above all in a glass. After one round, a harder search put some charge over 0.1 eV lower in r²SCAN in 18 of 70 random defects, by 0.55 eV on average (19% of those formation energies) and up to 1.3. After two, a third round did so in 8 of 50 others, by 0.47 eV on average (23% of those formation energies) and up to 1.0. A state with fewer than two unpaired electrons had our DFT code's light search for lower electronic states, and its standard one lowered none of 180 such states. In 139 defects, VASP's r²SCAN levels on the same structures differed by 0.02 eV on average (0.8% of the first layer's HSE06 gap). In 73 cases drawn at random, a wider search from another seed found a passivated form over 0.1 eV lower in r²SCAN for 21, by up to 3.44 eV (74% of its binding energy). In 69 cases, VASP's r²SCAN binding energy on the same structures differed by 0.03 eV on average (0.5%).", "notes": ["Where a charge has rebonded, that goes into its binding and reaction energies too.", "Bare: In HSE06's charge +1 every held start rebonded, so that the defect left the site at which it was made, or spread into the glass. A level to a charge that stayed includes that rearrangement, which needn't be undone when the carrier returns.", "Bare: In r²SCAN charge 0 lies 1.61 eV lower, by its relaxation alone, once the defect has moved to a site nearby, which isn't counted here.", "Bare: In r²SCAN charge −1 lies 1.92 eV lower, by its relaxation alone, once the defect has moved to a site nearby, which isn't counted here.", "Bare: The defect may have further levels in its own layer's wider gap, since a charge whose orbital lies in the bands of Si can't be kept on it here.", "Bare: At a level outside the gap of Si, one of the two charges would in time give its carrier to those bands. It stays at the defect here, since this thin cell's gap is wider or its own atoms hold it.", "With the passivant: Other charges were tried only in r²SCAN, which gave none that HSE06 took up. This cell can't show a shallow level.", "With the passivant: The defect may have further levels in its own layer's wider gap, since a charge whose orbital lies in the bands of Si can't be kept on it here."], "conventions": "Edges, levels and orbitals count from each functional's own valence edge of Si, where that layer comes nearest to the bare defect. A built-in field makes that edge vary with depth, which moves any energy that changes the charge. A binding energy is what it takes to remove the passivant, and a reaction energy is negative where passivation gives energy off. A solid element has its r²SCAN structure, a dense k-mesh, and no spin unless it's Cr, Mn, Fe, Co or Ni. An energy at an edge or at mid-gap has the Fermi level there in Si, and each defect in its lowest held charge. Atoms keep their numbers in the clean stack, added ones follow those, and z runs across the layers. Each near atom is at its periodic image nearest the defect, so a bond may cross the cell's edge. An IAO charge is an atom's charge in our DFT code's intrinsic atomic orbitals.", "band_edges_eV": {"HSE06": {"Si": {"valence": 0.0, "conduction": 1.13}, "amorphous SiO₂": {"valence": -3.77, "conduction": 3.71}}, "HISS": {"Si": {"valence": 0.0, "conduction": 1.41}, "amorphous SiO₂": {"valence": -4.25, "conduction": 4.29}}, "TASK": {"Si": {"valence": 0.0, "conduction": 1.0}, "amorphous SiO₂": {"valence": -3.49, "conduction": 5.01}}, "r²SCAN": {"Si": {"valence": 0.0, "conduction": 0.76}, "amorphous SiO₂": {"valence": -3.16, "conduction": 3.2}}, "G₀W₀ from HSE06, in the bulk crystal, on HSE06's scale, with no like correction to the defect's levels": {"known_error": "G₀W₀'s edges aren't shown to be better than the hybrids'. It has no vertex terms or vibrations, its gap of Si is 1.41 eV, or 26% over the 1.12 measured at room temperature, and a start from r²SCAN made seven crystals' gaps 6 to 15% narrower.", "Si": {"valence": -0.55, "conduction": 0.86}}}, "reaction_energy_at_mid-gap_eV": {"exchanging atoms with black P and Si": {"HSE06": 1.93, "HISS": 2.12, "r²SCAN": 2.0}}, "effect on the gap of Si": {"bare, it has the charge +1 across the gap, as a fixed charge or an ionised donor; with the passivant, it is neutral across the gap": ["HSE06", "HISS", "r²SCAN"]}, "lowest_held_charges_as_the_Fermi_level_rises_through_that_gap": {"bare": {"HSE06": ["+1"], "HISS": ["+1"], "TASK": ["+1"], "r²SCAN": ["+1"]}, "passivated": {"HSE06": ["0"], "HISS": ["0"], "r²SCAN": ["0"]}}, "charge_transition_levels_eV": {"bare": {"+1/0, which are never the lowest together in HSE06": {"HSE06": 1.75, "HISS": 1.96, "TASK": 1.69, "r²SCAN": 1.53}, "+1/−1": {"HSE06": 1.53, "HISS": 1.82, "TASK": 1.45, "r²SCAN": 1.29}, "0/−1, which are never the lowest together in HSE06": {"HSE06": 1.31, "HISS": 1.68, "TASK": 1.21, "r²SCAN": 1.05}}, "passivated": "No deep level was found."}, "agreement_of_the_functionals": {"all_give_the_reaction_with_the_elements_one_sign": true, "all_give_one_effect_on_the_gap": true}, "bare_at_mid-gap_in_HSE06": [{"charge": "+1", "net_spin_moment_mu_B": 0, "atoms": [{"atom": "Si133", "bonds_angstrom": {"O234": 1.628, "O215": 1.642, "O256": 1.655, "Si126": 2.421}, "bond_angles_degrees": [105.8, 108.0, 109.0, 109.1, 112.2, 112.7], "iao_charge": 1.48, "iao_charge_in_the_clean_stack": 1.17}, {"atom": "Si120", "bonds_angstrom": {"Si109": 2.289, "Si107": 2.32, "Si5": 2.333}, "bond_angles_degrees": [105.5, 121.0, 124.6], "iao_charge": 0.16, "iao_charge_in_the_clean_stack": 0.48}, {"atom": "O256", "bonds_angstrom": {"Si133": 1.655, "Si115": 1.688}, "bond_angles_degrees": [136.8], "iao_charge": -0.89, "iao_charge_in_the_clean_stack": -0.87}], "new_bonds_angstrom": {"Si133–O256": 1.66}, "broken_bonds_angstrom": {"Si120–O256": 3.2}, "largest_move_of_a_host_atom_angstrom": {"within 5 Å": 1.17, "beyond": 0.24}, "localised_orbitals": [{"eV": 0.29, "spin": "both", "filling": 0.0, "share_on_the_near_atoms": 0.5, "largest_shares": {"Si120": 0.41}}], "included_correction_for_periodic_images_eV": 0.01}], "passivated_in_HSE06": [{"charge": "0", "net_spin_moment_mu_B": 0, "atoms": [{"atom": "P258", "bonds_angstrom": {"O234": 1.625, "O215": 1.636, "Si126": 2.51}, "bond_angles_degrees": [100.8, 107.6, 109.3], "iao_charge": 0.91}], "new_bonds_angstrom": {"Si126–P258": 2.51, "O215–P258": 1.64, "O234–P258": 1.62}, "largest_move_of_a_host_atom_angstrom": {"within 5 Å": 0.11, "beyond": 0.04}, "included_correction_for_periodic_images_eV": 0.0, "near_atoms_angstrom": {"P258": [0.0, 0.0, 0.0], "O234": [-0.92, -1.34, -0.08], "O215": [1.5, -0.65, -0.14], "Si126": [-0.49, 1.39, -2.03], "Si153": [2.96, 0.1, -0.04], "Si9": [-1.83, -2.14, 1.04], "O211": [2.68, 1.62, -0.44], "O244": [-0.18, 3.15, 0.65], "Si146": [-1.23, 3.06, -0.59], "O246": [-0.91, -2.53, 2.32], "O243": [-3.15, -1.26, 1.37], "O256": [0.63, -1.9, -3.21], "O220": [-2.71, 2.84, 0.03], "O225": [3.71, 0.09, 1.38], "O226": [3.99, -0.54, -1.07], "O179": [-2.31, -3.55, 0.42], "O254": [-4.25, -0.04, -0.73]}}], "charges_tried_and_not_held_with_the_passivant": {"r²SCAN": {"+2": "a hole lay in the stack's own filled states, wholly or in part", "+1": "a hole lay in the stack's own filled states, wholly or in part", "−1": "an electron lay in the stack's own empty states, wholly or in part", "−2": "an electron lay in the stack's own empty states, wholly or in part"}}, "run_times": ["r²SCAN relaxation in our DFT code, 15 runs (256 to 257 atoms): 65 to 387 s each on 16 vCPUs (AMD EPYC, AMD EPYC 9755, Intel Xeon 6975P-C).", "search of the defect's forms with the learned potential PET-MAD, 2 runs (256 atoms): 307 to 336 s each on 16 vCPUs (AMD EPYC).", "r²SCAN single point with a search for lower states in our DFT code, 5 runs (256 to 257 atoms): 113 to 255 s each on 16 vCPUs (AMD EPYC).", "r²SCAN rough single points on the proposed forms in our DFT code, 4 runs (256 atoms): 18 to 103 s each on 16 vCPUs (AMD EPYC, Intel Xeon).", "r²SCAN relaxation in our DFT code (256 atoms): 20 s on one H200.", "HSE06 relaxation in our DFT code, 4 runs (256 to 257 atoms): 17 to 28 s each on one H200.", "HSE06 single point with a search for lower states in our DFT code, 3 runs (256 to 257 atoms): 31 to 37 s each on one H200.", "HSE06 single point with a search for lower states in our DFT code (256 atoms): 52 s on one H100.", "HISS single point with a search for lower states in our DFT code (256 atoms): 71 s on one H100.", "HISS single point with a search for lower states in our DFT code, 3 runs (256 to 257 atoms): 46 to 67 s each on one H200.", "TASK single point with a search for lower states in our DFT code, 4 runs (256 to 257 atoms): 122 to 213 s each on 16 vCPUs (AMD EPYC).", "HSE06 relaxation in our DFT code (256 atoms): 261 s on 16 vCPUs (AMD EPYC).", "HSE06 single point with a search for lower states in our DFT code (256 atoms): 762 s on 32 vCPUs (AMD EPYC).", "HISS single point with a search for lower states in our DFT code (256 atoms): 827 s on 32 vCPUs (Intel Xeon)."]}